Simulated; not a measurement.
{"formula": "Hf2Pd2AlBi", "space_group": "I-42d", "property": "Bader charges", "method": {"name": "r²SCAN, with Bader's analysis of the density", "program": "our DFT code", "known_error": "In our tests on over 100 crystals, our DFT code's and VASP's mean charges of an element differed by 0.01 e in the median, and by about 0.3 e at most, in perchlorates, where our DFT code's match a calculation with all the electrons."}, "notes": ["A Bader charge is not an oxidation state: in a salt it's usually smaller, and in an alloy it also counts how the atoms share the space.", "Our own script averages the atoms' charges, and gives any maximum of the density on a bond between two like atoms of a non-metal or metalloid to those atoms.", "The values leave out spin–orbit coupling.", "The remaining notes are on the crystal's structure and ground state.", "Without spin–orbit coupling, the gap in r²SCAN of a compound of Pb, Bi or Po can be far wider than the real one, as it is in PbTe and Bi₂Te₃."], "structure": {"cell": {"a": 6.312, "c": 12.596}, "sites": [["Hf", "8c", 0, 0, 0.2441], ["Pd", "8d", 0.2341, 0.25, 0.125], ["Al", "4a", 0, 0, 0], ["Bi", "4b", 0, 0, 0.5]], "relaxed_in": "r²SCAN", "starting_structure": "a calculated one from the Open Quantum Materials Database"}, "values": {"mean_charges_e": {"Hf": 1.67, "Pd": -2.1, "Al": 1.28, "Bi": -0.43}, "mean_basin_volumes_Å3": {"Hf": 15.8, "Pd": 27.1, "Al": 11.6, "Bi": 28.1}}, "ground_state": {"method": "r²SCAN", "program": "our DFT code", "energy_above_hull_meV_per_atom": 16, "magnetic_order": "none"}, "run_times": {"this_property": ["Our DFT code, r²SCAN single point with Bader charges (12 atoms, 147 k-points): 37 s on 4 vCPUs (AMD EPYC)."]}}